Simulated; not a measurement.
{"formula": "Na2TlLaBr6", "space_group": "R3", "property": "relaxed structure and formation energy", "method": {"name": "r²SCAN+rVV10", "program": "our DFT code"}, "notes": ["A learned potential took the relaxation's first steps, and DFT finished it. No distortion of lower symmetry was looked for, except any that an order of spins or orbitals brings, so the crystal may be unstable against one.", "The values with spin–orbit coupling rest on a further run, with no atom moved. All the others leave it out. In our tests on six compounds, our DFT code and VASP differed by 0.01 eV per atom on average in the coupling's effect on the formation energy.", "The hull is built from a list of measured and predicted phases of these elements, in the same method. Most of those were relaxed by a learned potential and then loosely by DFT, which in a few left the potential's cell as it was.", "Without spin–orbit coupling, which lowers free atoms of Tl, Pb, Bi and Po, the cohesive energy is too high.", "A label such as Na1 counts that element's sites, in the structure's order.", "Our list of phases has no other structure of this formula, so none was compared.", "Without spin–orbit coupling, the gap in r²SCAN+rVV10 of a halide of Tl or Pb is typically about 10% too narrow.", "With spin–orbit coupling a gap in r²SCAN+rVV10 is usually too narrow, so it needn't be nearer the real one than the gap without."], "values": {"formation_energy_eV_per_atom": -1.777, "energy_above_hull_meV_per_atom": 65, "cohesive_energy_eV_per_atom": 3.55, "band_gap_eV": 3.78, "gap_is_direct": true, "least_direct_gap_eV": 3.78, "density_g_per_cm3": 4.3, "volume_Å3_per_atom": 33.53, "magnetic_order": "none", "formation_energy_with_spin_orbit_eV_per_atom": -1.757, "band_gap_with_spin_orbit_eV": 3.66, "least_direct_gap_with_spin_orbit_eV": 3.66, "dimensions_of_bonding": 3, "is_polar": true, "nearest_neighbours_Å": {"Na–Br": 2.89, "La–Br": 2.95, "Tl–Br": 3.22}, "neighbours": {"Na1": "6 Br (3 at 2.89 and 3 at 2.97 Å) [NaBr₆ octahedron, angles 83 to 96°]", "Na2": "6 Br (3 at 2.91 and 3 at 3.00 Å) [NaBr₆ octahedron, angles 80 to 99°]", "Tl": "6 Br (3 at 3.22 and 3 at 3.40 Å) [TlBr₆ octahedron, angles 76 to 110°]", "La": "6 Br (3 at 2.95 and 3 at 2.96 Å) [LaBr₆ octahedron, angles 81 to 100°]", "Br1": "2 Na at 2.91 and 2.97 Å, 1 La at 2.95 Å and 1 Tl at 3.40 Å", "Br2": "2 Na at 2.89 and 3.00 Å, 1 La at 2.96 Å and 1 Tl at 3.22 Å"}, "shortest_distances_of_other_pairs_Å": {"Na–La": 3.98}, "lowest_mixture_of_other_formulas": [{"formula": "NaBr", "space_group": "Fm-3m", "share_of_atoms": 0.4, "formation_energy_eV_per_atom": -1.8, "structure_is_from": "the Materials Project"}, {"formula": "Tl2LaBr5", "space_group": "Pnma", "share_of_atoms": 0.4, "formation_energy_eV_per_atom": -1.655, "structure_is_from": "Alexandria"}, {"formula": "LaBr3", "space_group": "P6_3/m", "share_of_atoms": 0.2, "formation_energy_eV_per_atom": -2.301, "structure_is_from": "the Materials Project"}], "energy_above_that_mixture_meV_per_atom": 65}, "structure": {"cell": {"a": 7.569, "c": 20.279}, "sites": [["Na", "3a", 0, 0, 0], ["Na", "3a", 0, 0, 0.4873], ["Tl", "3a", 0, 0, 0.2029], ["La", "3a", 0, 0, 0.6834], ["Br", "9b", 0.0119, 0.3494, 0.7518], ["Br", "9b", 0.0138, 0.6046, 0.2537]], "relaxed_in": "r²SCAN+rVV10", "before_relaxation": {"source": "a calculated one from the Alexandria database", "space_group": "R3", "cell": {"a": 7.724, "c": 21.017}, "sites": [["Na", "3a", 0, 0, 0], ["Na", "3a", 0, 0, 0.4887], ["Tl", "3a", 0, 0, 0.1991], ["La", "3a", 0, 0, 0.6839], ["Br", "9b", 0.0121, 0.3408, 0.7524], ["Br", "9b", 0.0216, 0.619, 0.2582]]}}, "notes_on_the_results": {"notes": ["Through its 6 Br, Na1 shares a face with 1 Tl, edges with 3 La, and corners with 6 Na (Na–Br–Na 132 to 150°) and 3 Tl. Through its 6 Br, Na2 shares a face with 1 La, edges with 3 Tl, and corners with 6 Na (Na–Br–Na 132 to 150°) and 3 La. Through its 6 Br, Tl shares a face with 1 Na, edges with 3 Na, and corners with 3 Na and 6 La. Through its 6 Br, La shares a face with 1 Na, edges with 3 Na, and corners with 3 Na and 6 Tl.", "The formation energy is relative to bcc Na, hcp Tl, double hcp La and solid Br₂.", "No moments survive from a start with parallel spins.", "The band gap is direct, at the zone-boundary point k = (0, 0, 1.5). The conduction bands are as low at the zone-boundary point k = (0.5, 0, 0.5), to within 0.01 eV. Here k is in the reciprocal axes of the conventional cell."], "on_the_method": {"known_error": "On compounds with a large volume per atom in our tests, it missed measured formation enthalpies by 0.06 eV per atom and volumes by 1.7% on average. Its competing phases and elements may have used any of our builds. Put on one zero, their energies agreed within 0.13 meV per atom in nine of ten, but about one magnetic run in fifty ended in another state."}}, "run_times": {"relaxation_and_ground_state": ["The learned potential PET-MAD, first guess at the structure, which DFT may not use (10 atoms): 14 s on 4 vCPUs (AMD EPYC).", "Our DFT code, r²SCAN+rVV10 single point, 2 runs (10 atoms): 10 s (25 k-points) and 18 s (3×3×3 k-mesh, spin-polarised) on 4 vCPUs (Intel Xeon).", "Our DFT code, r²SCAN+rVV10 relaxation (10 atoms, 3×3×3 k-mesh, 7 steps): 29 s on 4 vCPUs (Intel Xeon).", "Our DFT code, r²SCAN+rVV10 relaxation (10 atoms, 5×5×5 k-mesh, 2 steps): 4 s on 16 vCPUs (AMD EPYC).", "Our DFT code, r²SCAN+rVV10 single point with band energies (10 atoms, 3×3×3 k-mesh, bands at 52 k-points): 8 s on 16 vCPUs (Intel Xeon).", "Our DFT code, r²SCAN+rVV10 single point with band energies (10 atoms, 3×3×3 k-mesh, bands at 25 k-points): 23 s on 4 vCPUs (Intel Xeon).", "Our DFT code, r²SCAN+rVV10+SOC single point with band energies, 2 runs (10 atoms, 25 k-points): 12 s (with a search for the band edges over many further k-points) and 19 s (bands at 10 k-points) on 16 vCPUs (Intel Xeon).", "Together these used 18 vCPU-minutes."]}}